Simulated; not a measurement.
{"formula": "NiFe2O4", "space_group": "Imma", "property": "relaxed structure and ground state", "method": {"name": "AM05", "program": "VASP 6.6.1", "in_general": "The crystal is relaxed with density functional theory in VASP, a plane-wave PAW code, using AM05, a GGA functional, with spin. DFT starts from a learned potential's guess (PET-MAD or PET-OMat) where that lies near the starting structure, and from the starting structure too where the guess goes far. A few collinear magnetic orders are tried wherever a moment survives, and the relaxation keeps the starting symmetry unless such an order lowers it. All this is at 0 K, for perfectly ordered crystals, without zero-point energy, spin–orbit coupling, a Hubbard U or long-range dispersion forces. VASP gives the energies, forces and stresses, and our own optimiser moves the atoms and the cell, with the stress corrected for the finite cutoff.", "caveats": ["The ground state's runs didn't search the filling of the open d or f shell, so a state of lower energy, perhaps with a gap, may have been missed.", "The real crystal is a cubic inverse spinel, with Ni and Fe mixed on the octahedral sites. This is an ordered model of it, in Imma, whose a and b axes lie at 45° to the cube's."]}, "structure": {"cell": {"a": 5.784, "b": 5.851, "c": 8.165}, "sites": [["Ni", "4a", 0, 0, 0], ["Fe", "4c", 0.25, 0.25, 0.25], ["Fe", "4e", 0, 0.25, 0.6246], ["O", "8h", 0, 0.01, 0.2476], ["O", "8i", 0.2391, 0.25, 0.0067]], "relaxed_in": "AM05", "starting_structure": "a calculated one from the Materials Project", "before_relaxation": {"space_group": "Imma", "cell": {"a": 5.878, "b": 5.881, "c": 8.26}, "sites": [["Ni", "4a", 0, 0, 0], ["Fe", "4c", 0.25, 0.25, 0.25], ["Fe", "4e", 0, 0.25, 0.6225], ["O", "8h", 0, 0.0135, 0.2477], ["O", "8i", 0.2404, 0.25, 0.0084]]}}, "values": {"volume_Å3_per_atom": 9.87, "density_g_per_cm3": 5.63, "band_gap_eV": 0.0, "magnetic_order": "ferrimagnetic", "net_spin_moment_μB_per_formula_unit": 1.92, "largest_atomic_spin_moment_μB": 3.4}, "notes_on_the_results": {"notes": ["Relaxed NiFe₂O₄: space group Imma, 14 atoms in the primitive cell, 9.87 Å³ per atom, 5.63 g/cm³", "Neighbours: Ni has 6 O (4 at 2.01 and 2 at 2.02 Å) [NiO₆ octahedron, angles 87 to 93°]. Fe1 has 6 O (2 at 1.99 and 4 at 2.02 Å) [FeO₆ octahedron]. Fe2 has 4 O (2 at 1.84 and 2 at 1.85 Å) [FeO₄ tetrahedron]. O1 has 3 Fe (1 at 1.84 and 2 at 2.02 Å) and 1 Ni at 2.02 Å. O2 has 2 Fe at 1.85 and 1.99 Å and 2 Ni at 2.01 Å. The shortest Fe–Fe distance is 2.89 Å, Ni–Fe 2.90 Å and Ni–Ni 2.93 Å.", "Elemental O couldn't be calculated in AM05, so there is no formation energy.", "Magnetism: ferrimagnetic, with a net moment of 1.92 μB per formula unit (μ₀M = 0.324 T). Spins are parallel out to 2.93 Å, and opposed in all of the Fe1–Fe2 pairs at 3.38 Å and in all of the Fe2–Ni pairs at 3.40 Å. The moments within atomic spheres, whose radii are about 0.4 of each atom's shortest bond and so grow with it, are Ni 1.30, Fe1 3.40, Fe2 −3.01, O1 0.10, O2 0.08 μB.", "This is the lowest state found from 24 collinear starts. On one structure close to the final one, rougher runs with fewer k-points give the states these energies in meV per Ni or Fe atom, by the share of pairs that are opposed: this order (none of Fe1–Fe1 at 2.89 Å, none of Fe1–Ni at 2.90 Å and all of Fe1–Fe2 at 3.38 Å), −197; none of Fe1–Fe1 at 2.89 Å, all of Fe1–Ni at 2.90 Å and all of Fe1–Fe2 at 3.38 Å, −37; Fe opposed to Ni (none of Fe1–Fe1 at 2.89 Å, all of Fe1–Ni at 2.90 Å and none of Fe1–Fe2 at 3.38 Å) (1.4 to 3.0 μB on Fe), 0; all of Fe1–Fe1 at 2.89 Å, half of Fe1–Ni at 2.90 Å and half of Fe1–Fe2 at 3.38 Å, +12.3. With each relaxed and with the full k-points, this state lies 74 meV per Ni or Fe atom below the state whose large Fe spins are parallel. The list leaves out further states, from +46 up.", "In the relaxed state with parallel spins, an ion's moment is under half of its size here, so that difference isn't a coupling of the spins, and isn't counted as one.", "Band gap (AM05): none, as the valence and conduction bands overlap, by at least 0.36 eV. The density of states at the Fermi level, averaged over about 0.1 eV, is 0.15 per eV per atom. Its spin polarisation is 12%, in favour of the majority spin. It isn't a half-metal: the majority spin has a gap of 0.52 eV, but the Fermi level lies 0.17 eV below it."]}, "run_times": {"this_calculation": ["VASP, AM05 single point, 24 runs (14 atoms): from 50 s (5×5×5 k-mesh, light settings) to 48 min (5×5×5 k-mesh, spin-polarised, light settings) on 16 vCPUs, summing to 3.3 h.", "VASP, AM05 single point, 6 runs (28 atoms, 64 k-points, spin-polarised, light settings): 5.0 to 73 min each on 32 vCPUs, summing to 1.8 h.", "The learned potential PET-OMat, finite-difference Hessian to precondition DFT's relaxation, 6 runs: from 8 s to 16 s (both of those: 14 atoms) on 4 vCPUs, summing to 70 s.", "VASP, AM05 relaxation, 5 runs (14 atoms, spin-polarised): from 6.8 min (144 k-points, 3 steps) to 66 min (144 k-points, 10 steps) on 16 vCPUs, summing to 2.7 h.", "VASP, AM05 relaxation (28 atoms, 72 k-points, spin-polarised, 5 steps): 38 min on 32 vCPUs (AMD EPYC).", "VASP, AM05 single point with band energies (14 atoms, 7×7×7 k-mesh, bands at 585 k-points, spin-polarised): 53 min on 16 vCPUs (AMD EPYC).", "Together these used 188 vCPU-hours."]}}